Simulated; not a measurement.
{"formula": "K2Pd3US6", "space_group": "Fmmm", "property": "magnetic ground state among collinear orders", "method": {"name": "r²SCAN", "program": "dft", "known_error": "On compounds of Ce, Yb and the actinides in our tests, it told rightly whether a magnet has a net moment or is an antiferromagnet in 29 of 41, and gave moments to 30 of 43 that have no magnetic order."}, "notes": ["The moments are spins alone, and a site's is that within a sphere whose radius is about 0.4 of its atom's shortest bond.", "The values with spin–orbit coupling rest on a further run, with no atom moved and the spins started along c. All the others leave it out.", "A partly filled 5f shell has several states in r²SCAN, and a calculation can end in one that is up to 0.1 eV per atom above the lowest, with another gap and another ranking of the magnetic orders.", "The moments on uranium are the spins alone, without the orbital moment, which opposes the spin and is usually as large or larger. The real moments on uranium, and their order, may be quite different, or they may vanish.", "r²SCAN puts the filled 5f levels of uranium too high and the empty ones too low, so the real gap may be much wider than r²SCAN's."], "caution": "Some of these results are doubtful; see the notes after them.", "values": {"magnetic_order": "ferromagnetic", "kind_of_order_is_decided_in_this_method": false, "net_moment_μB_per_formula_unit": 2.0, "magnetisation_T": 0.08, "site_moments_μB": {"U": 1.8}, "with_spin_orbit": {"sizes_of_spin_moments_μB": {"U": 1.66}, "net_spin_moment_μB_per_formula_unit": 1.89}, "without_it_on_the_same_k_points": {"sizes_of_spin_moments_μB": {"U": 1.8}, "net_spin_moment_μB_per_formula_unit": 2.0}, "list_of_orders": [{"order": "parallel spins", "energy_meV_per_magnetic_atom": 0}, {"order": "spins opposed in none of the U–U pairs at 5.61 Å, none at 5.66 Å and all at 7.59 Å", "energy_meV_per_magnetic_atom": 0.2}, {"order": "spins opposed in half of the U–U pairs at 5.61 Å, none at 5.66 Å and half at 7.59 Å", "energy_meV_per_magnetic_atom": 2.5}, {"order": "spins opposed in all of the U–U pairs at 5.61 Å, none at 5.66 Å and all at 7.59 Å", "energy_meV_per_magnetic_atom": 3.0}]}, "structure": {"cell": {"a": 9.78, "b": 14.157, "c": 16.828}, "sites": [["K", "8f", 0.25, 0.25, 0.25], ["K", "8h", 0, 0.206, 0], ["Pd", "8g", 0.3242, 0, 0], ["Pd", "16n", 0.1611, 0, 0.1578], ["U", "8i", 0, 0, 0.3318], ["S", "16m", 0, 0.114, 0.1996], ["S", "32p", 0.1919, 0.1143, 0.3989]], "relaxed_in": "r²SCAN", "starting_structure": "a measured one from the Crystallography Open Database"}, "ground_state": {"method": "r²SCAN", "program": "dft", "energy_above_hull_meV_per_atom": 0}, "notes_on_the_results": {"notes": ["A run with spin–orbit coupling can settle in several states, so it was started both afresh and from the saved density of a run without the coupling. The start from the density gives the values with the coupling, since it ended 273 meV per uranium atom below the fresh start, which had no gap, or one under 0.05 eV. These starts can't rule out a still lower state. Each run that read the density was on the DFT code, and its time includes a repeat of the run that saved it.", "By their coarse meshes of k-points, the list's energies can be several meV off.", "The magnetic order is undecided, since the lowest states are too close to rank with confidence. One of them has opposed spins and no net moment, and the values are for another.", "This is the lowest state found from 11 collinear starts. The list's distances and energies, per U, are from rougher runs with fewer k-points, on the structure relaxed from parallel spins. With the full k-points, and relaxed only where that promised a gain, the best other state lies 0.2 meV per U higher. The list leaves out further states, from +3.0 up."]}}